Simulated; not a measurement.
{"formula": "Sc2Pd4Zn3", "space_group": "C2/m", "property": "relaxed structure and formation energy", "method": {"name": "r²SCAN", "program": "dft", "known_error": "On alloys and other crystals with few anions or none in our tests, it missed measured formation enthalpies by 0.05 eV per atom and volumes by 1.5% on average. Its competing phases and elements may have used any of our builds. Put on one zero, their energies agreed within 0.13 meV per atom in nine of ten, but about one magnetic run in fifty ended in another state."}, "notes": ["A learned potential took the relaxation's first steps, and DFT finished it. No distortion of lower symmetry was looked for, except any that an order of spins or orbitals brings, so the crystal may be unstable against one.", "The hull is built from a list of measured and predicted phases of these elements, in the same method. Most of those were relaxed by a learned potential and then loosely by DFT, which in a few left the potential's cell as it was.", "In our tests the cohesive energies of 22 transition metals missed by 0.4 eV per atom on average, and a compound carries its elements' errors in proportion.", "The states at the Fermi level are averaged over about 0.1 eV.", "A label such as Pd1 counts that element's sites, in the structure's order.", "The formation energy is relative to hcp Sc (ferromagnetic in r²SCAN, unlike the real metal; the moments lower that metal by about 40 meV per Sc atom), fcc Pd (ferromagnetic in r²SCAN, unlike the real metal; the moments lower that metal by about 10 meV per Pd atom) and hcp Zn.", "Our list of phases has no other structure of this formula, so none was compared."], "values": {"formation_energy_eV_per_atom": -0.732, "energy_above_hull_meV_per_atom": 7, "cohesive_energy_eV_per_atom": 3.94, "band_gap_eV": 0.0, "states_at_fermi_level_per_eV_per_atom": 0.35, "unenhanced_sommerfeld_coefficient_mJ_per_K2_per_mol_of_atoms": 0.83, "density_g_per_cm3": 8.48, "volume_Å3_per_atom": 15.49, "magnetic_order": "none", "dimensions_of_bonding": 3, "is_polar": false, "nearest_neighbours_Å": {"Zn–Zn": 2.52, "Pd–Zn": 2.68, "Sc–Pd": 2.72}, "neighbours": {"Sc": "7 Pd at 2.72 to 2.82 Å and 5 Zn (1 at 2.87, 2 at 2.88 and 2 at 2.94 Å) [cuboctahedron]", "Pd1": "6 Zn at 2.68 to 2.80 Å, 3 Sc (2 at 2.72 and 1 at 2.82 Å) and 3 Pd (1 at 2.82 and 2 at 2.95 Å) [cuboctahedron]", "Pd2": "4 Zn (2 at 2.71, 1 at 2.74 and 1 at 2.82 Å), 4 Sc (2 at 2.73, 1 at 2.74 and 1 at 2.79 Å) and 4 Pd (2 at 2.94 and 2 at 2.95 Å) [cuboctahedron]", "Zn1": "8 Pd (4 at 2.71, 2 at 2.78 and 2 at 2.82 Å) and 4 Sc at 2.94 Å [cuboctahedron]", "Zn2": "3 Zn (1 at 2.52 and 2 at 2.93 Å), 6 Pd at 2.68 to 2.80 Å and 3 Sc (1 at 2.87 and 2 at 2.88 Å) [cuboctahedron]"}, "lowest_mixture_of_other_formulas": [{"formula": "ScPd2Zn", "space_group": "I4/mmm", "share_of_atoms": 0.444, "formation_energy_eV_per_atom": -0.81, "structure_is_from": "OQMD"}, {"formula": "ScPdZn", "space_group": "Cmcm", "share_of_atoms": 0.333, "formation_energy_eV_per_atom": -0.739, "structure_is_from": "the Materials Project"}, {"formula": "PdZn", "space_group": "P4/mmm", "share_of_atoms": 0.222, "formation_energy_eV_per_atom": -0.596, "structure_is_from": "the Materials Project"}], "energy_above_that_mixture_meV_per_atom": 7}, "structure": {"cell": {"a": 8.432, "b": 4.074, "c": 8.337, "beta": 103.23}, "sites": [["Sc", "4i", 0.3197, 0, 0.7773], ["Pd", "4i", 0.0225, 0, 0.3378], ["Pd", "4i", 0.3424, 0, 0.1108], ["Zn", "2a", 0, 0, 0], ["Zn", "4i", 0.3481, 0, 0.441]], "relaxed_in": "r²SCAN", "before_relaxation": {"source": "a calculated one from the Alexandria database", "space_group": "C2/m", "cell": {"a": 8.521, "b": 4.128, "c": 8.382, "beta": 103.65}, "sites": [["Sc", "4i", 0.3199, 0, 0.7771], ["Pd", "4i", 0.0227, 0, 0.3373], ["Pd", "4i", 0.3417, 0, 0.111], ["Zn", "2a", 0, 0, 0], ["Zn", "4i", 0.3477, 0, 0.4405]]}}, "notes_on_the_results": {"notes": ["The relaxed crystal is itself among the listed phases, one from Alexandria.", "No lower state came from starting with parallel or opposed spins."]}, "run_times": {"relaxation_and_ground_state": ["The learned potential PET-MAD, first guess at the structure, which DFT may not use (9 atoms): 12 s on 4 vCPUs (AMD EPYC).", "r²SCAN single point, 4 runs (9 atoms): from 13 s (72 k-points, spin-polarised) to 14 s (300 k-points, light settings) on 4 vCPUs (AMD EPYC), summing to 55 s.", "r²SCAN single point, 9 runs: from 9 s (9 atoms, 288 k-points, spin-polarised, light settings) to 20 s (18 atoms, 144 k-points, spin-polarised, light settings) on 16 vCPUs (AMD EPYC), summing to 2.0 min.", "r²SCAN relaxation, 2 runs (9 atoms): 11 s (288 k-points, 6 steps) and 17 s (648 k-points, 5 steps) on 16 vCPUs (AMD EPYC).", "r²SCAN single point with band energies (9 atoms, 300 k-points, bands at 414 k-points): 17 s on 16 vCPUs (AMD EPYC).", "Together these used 48 vCPU-minutes."]}}